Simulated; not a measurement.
{"formula": "LaMnAsO", "space_group": "P4/nmm", "property": "dielectric response", "method": {"name": "r²SCAN finite displacements for the vibrations and the Born charges, by forces and Berry phases, and HSE06 perturbation theory for the electronic permittivity, at 0 K, in its magnetic order", "program": "dft", "known_error": "In our tests of this method on magnetic insulators in which HSE06 gave a value, most of them with a U, the electronic permittivity was typically 5% from the measured one (12 crystals, whose mean errors reached 10%), and the static one typically 7% (15, many measured at room temperature, whose mean errors reached 21%)."}, "notes": ["Perturbation theory here doesn't take r²SCAN with spin, so the electronic permittivity is HSE06's, on the same structure.", "The indices and the reflectance, at normal incidence, hold well below the gap and above the vibrations, and the polarisability is by Clausius and Mossotti's relation. A single permittivity is a mean over directions, and the single index and the reflectance follow from the mean electronic permittivity. The principal indices are listed lowest first, and the birefringence is their spread.", "Tensors have x along a and y in the plane of a and b, and a Born tensor is that of the atom at its site's listed position, with a row for each direction of the field.", "The listed frequencies are harmonic, at Γ and transverse, with each degenerate set given once. Stability away from Γ wasn't calculated.", "The remaining notes are on the crystal's structure and ground state.", "r²SCAN can choose the wrong magnetic order, or give one to a crystal that really has none."], "caution": "Some of these results are doubtful; see the notes after them.", "structure": {"origin_choice": 2, "cell": {"a": 4.118, "c": 9.075}, "sites": [["La", "2c", 0.25, 0.25, 0.3675], ["Mn", "2a", 0.75, 0.25, 0], ["As", "2c", 0.25, 0.25, 0.835], ["O", "2b", 0.75, 0.25, 0.5]], "relaxed_in": "r²SCAN", "starting_structure": "a calculated one from the Open Quantum Materials Database"}, "values": {"static_permittivity": 19.5, "electronic_permittivity": 7.8, "ionic_permittivity": 11.8, "refractive_index": 2.79, "principal_refractive_indices": [2.538, 2.912, 2.912], "birefringence": 0.374, "reflectance_below_the_gap": 0.223, "electronic_polarisability_Å3_per_formula_unit": 12.7, "static_permittivity_tensor": [[21.4, 0, 0], [0, 21.4, 0], [0, 0, 15.8]], "electronic_permittivity_tensor": [[8.48, 0, 0], [0, 8.48, 0], [0, 0, 6.44]], "born_charges_e": [{"site": "La", "mean": 4.73, "tensor": [[4.56, 0, 0], [0, 4.56, 0], [0, 0, 5.07]]}, {"site": "Mn", "mean": 0.93, "tensor": [[1.28, 0, 0], [0, 1.28, 0], [0, 0, 0.23]]}, {"site": "As", "mean": -2.31, "tensor": [[-2.67, 0, 0], [0, -2.67, 0], [0, 0, -1.57]]}, {"site": "O", "mean": -3.36, "tensor": [[-3.17, 0, 0], [0, -3.17, 0], [0, 0, -3.72]]}], "infrared_active_frequencies_cm-1": [62, 91, 215, 247, 298, 427], "permittivity_that_each_adds": [3.8, 1.79, 1.29, 0.24, 3.52, 1.11], "other_optical_frequencies_cm-1": [112, 123, 167, 170, 197, 226, 299, 419], "highest_polar_longitudinal_frequency_cm-1": 531}, "measured": ["Measured: electronic permittivity 8 (tetragonal, ceramic, 294 K, spectroscopic ellipsometry)."], "ground_state": {"method": "r²SCAN", "program": "dft", "energy_above_hull_meV_per_atom": 0, "magnetic_order": "antiferromagnetic"}, "notes_on_the_results": {"notes": ["Of the 11.8 that the ions add to the mean permittivity, 3.80 comes from the vibration at 62 cm⁻¹ (kinetic energy 42% La, 28% As and 27% Mn), 3.52 from that at 298 cm⁻¹ (91% O) and 1.79 from that at 91 cm⁻¹ (45% La, 33% As and 21% Mn). The polar vibrations' mean frequency, weighted by what each adds and taken over inverse squares, is 96 cm⁻¹.", "The lowest optical vibration's kinetic energy is 42% La, 28% As and 27% Mn, and the highest one's 91% O.", "Where the gap without exact exchange is narrow or closed, as it is here, HSE06's electronic permittivity can be far off.", "Whether it has a gap depends on its magnetic state, since it is a metal in at least one other that was tried.", "The structure's symmetry forbids piezoelectricity.", "For comparison, the crystal was relaxed again and calculated wholly in PBEsol, with a U of 3.9 eV on Mn. Its volume there is 0.3% smaller. That gives a mean electronic permittivity of 9.18 and a static one of 21.9, with the lowest vibration at 62 cm⁻¹. That relaxation, and any run in PBEsol with phonons or Berry phases, count in this record's times, but not in its values.", "The remaining notes are on the crystal's structure and ground state.", "Without a U, the gap in r²SCAN of a compound with moments on an open d shell can be several times too narrow."]}, "run_times": {"this_property": ["r²SCAN finite-difference Γ-point phonons with their ground state (8 atoms, 144 k-points, spin-polarised): 2.2 min on 16 vCPUs (AMD EPYC).", "r²SCAN single point with Berry-phase polarisation, 7 runs (8 atoms, 324 k-points, spin-polarised): 72 s to 2.6 min each on 4 vCPUs (AMD EPYC), summing to 16 min.", "r²SCAN single point with Berry-phase polarisation, 4 runs (8 atoms, 324 k-points, spin-polarised): 51 to 75 s each on 16 vCPUs (AMD EPYC), summing to 4.3 min.", "HSE06 single point (8 atoms, 64 k-points, spin-polarised): 33 s on 16 vCPUs (AMD EPYC).", "HSE06 DFPT permittivity and Born charges with their ground state (8 atoms, 64 k-points, 240-point k-mesh for the field's response in a reduced basis, 3×3×3 k-mesh for the exact exchange in that response, spin-polarised): 72 min on 32 vCPUs (Intel Xeon).", "PBEsol+U single point, 2 runs (8 atoms, spin-polarised): 11 s (64 k-points) and 21 s (256 k-points) on 4 vCPUs (AMD EPYC).", "PBEsol+U relaxation (8 atoms, 64 k-points, spin-polarised, 5 steps): 17 s on 4 vCPUs (AMD EPYC).", "PBEsol+U single point with band energies, 2 runs (8 atoms, 256 k-points, spin-polarised): 12 s (bands at 3 k-points) and 25 s (bands at 63 k-points) on 4 vCPUs (AMD EPYC).", "PBEsol+U DFPT Γ-point phonons, permittivity and Born charges with their ground state (8 atoms, 144 k-points, 640-point k-mesh for the field's response in a reduced basis, spin-polarised): 6.3 min on 16 vCPUs (AMD EPYC).", "Together these used 43 vCPU-hours."]}}